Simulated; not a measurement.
{"formula": "Cd5SeS4", "space_group": "R3m", "property": "effective masses", "method": {"name": "r²SCAN+rVV10 without spin–orbit coupling or phonons, as the bare bands' conductivity masses, averaged over each edge's carriers at 300 K", "program": "The DFT code and BoltzTraP2 26.3.1", "known_error": "In our tests against HSE06 with spin–orbit coupling, r²SCAN's mean masses were 8% off for the electrons of 12 semiconductors and 13% off for the holes of nine, which were mostly too light."}, "notes": ["A carrier's mass is the harmonic mean over directions.", "The distance to the next band is the least at one k-point, among the states within 0.1 eV of the edge.", "Spin–orbit coupling splits a degenerate valence top, and can make the holes' density-of-states mass lighter.", "Values are capped at 50 mₑ. A heavier mass is only rough, and the interpolation's noise can make it far too light.", "The remaining notes are on the crystal's structure and ground state.", "The gap in r²SCAN+rVV10 is typically 20 to 30% too narrow, by our tests."], "structure": {"cell": {"a": 4.171, "c": 51.133}, "sites": [["Cd", "3a", 0, 0, 0], ["Cd", "3a", 0, 0, 0.1965], ["Cd", "3a", 0, 0, 0.3987], ["Cd", "3a", 0, 0, 0.5955], ["Cd", "3a", 0, 0, 0.7976], ["Se", "3a", 0, 0, 0.6471], ["S", "3a", 0, 0, 0.0494], ["S", "3a", 0, 0, 0.2461], ["S", "3a", 0, 0, 0.4483], ["S", "3a", 0, 0, 0.8472]], "relaxed_in": "r²SCAN+rVV10", "starting_structure": "a calculated one from the Alexandria database"}, "values": {"electron_mass_mₑ": 0.15, "electron_masses_by_direction_mₑ": {"in the ab plane": 0.15, "along c": 0.15}, "electron_density_of_states_mass_mₑ": 0.14, "effective_density_of_conduction_states_at_300_K_per_cm3": 1.3e+18, "conduction_bottom_at": "Γ", "distance_to_the_next_conduction_band_eV": 1.06, "hole_mass_mₑ": 1.1, "hole_masses_by_direction_mₑ": {"in the ab plane": 0.7, "along c": "over 50"}, "hole_density_of_states_mass_mₑ": 2.2, "effective_density_of_valence_states_at_300_K_per_cm3": 8e+19, "valence_top_at": "Γ", "distance_to_the_next_valence_band_eV": 0.0}, "ground_state": {"method": "r²SCAN+rVV10", "program": "dft", "energy_above_hull_meV_per_atom": 7, "magnetic_order": "none"}, "notes_on_the_results": {"notes": ["Holes, whose edge lies at Γ: 0.70 mₑ in the ab plane and 130 along c, with a harmonic mean of 1.05. Their density-of-states mass, with all bands and valleys, is 2.16 mₑ. Two bands meet at the edge."]}, "run_times": {"this_property": ["r²SCAN+rVV10 single point with band energies (10 atoms, 49 k-points, bands at 28 k-points): 38 s on 4 vCPUs (Intel Xeon).", "r²SCAN+rVV10 single point with band energies, 5 runs (10 atoms, 49 k-points): from 9 s (bands at 55 k-points) to 59 s (bands at 320 k-points) on 16 vCPUs (AMD EPYC), summing to 2.5 min.", "BoltzTraP2, band interpolation and Boltzmann transport (10 atoms, 6 bands, 263 irreducible k-points): 12 s on 4 vCPUs (AMD EPYC).", "Together these used 44 vCPU-minutes."]}}